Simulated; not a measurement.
{"formula": "La2CuAu3Ge4", "space_group": "P-4m2", "property": "relaxed structure and formation energy", "method": {"name": "r²SCAN", "program": "our DFT code", "known_error": "On alloys and other crystals with few anions or none in our tests, it missed measured formation enthalpies by 0.05 eV per atom and volumes by 1.5% on average. Its competing phases and elements may have used any of our builds. Put on one zero, their energies agreed within 0.13 meV per atom in nine of ten, but about one magnetic run in fifty ended in another state."}, "notes": ["A learned potential took the relaxation's first steps, and DFT finished it. No distortion of lower symmetry was looked for, except any that an order of spins or orbitals brings, so the crystal may be unstable against one.", "The values with spin–orbit coupling rest on a further run, with no atom moved. All the others leave it out. In our tests on six compounds, our DFT code and VASP differed by 0.01 eV per atom on average in the coupling's effect on the formation energy.", "The hull is built from a list of measured and predicted phases of these elements, in the same method. Most of those were relaxed by a learned potential and then loosely by DFT, which in a few left the potential's cell as it was.", "In our tests the cohesive energies of 22 transition metals missed by 0.4 eV per atom on average, and a compound carries its elements' errors in proportion.", "The states at the Fermi level are averaged over about 0.1 eV.", "A label such as Au1 counts that element's sites, in the structure's order.", "The formation energy is relative to double hcp La, fcc Cu, fcc Au and diamond Ge.", "Our list of phases has no other structure of this formula, so none was compared."], "structure": {"cell": {"a": 4.41, "c": 10.511}, "sites": [["La", "2g", 0, 0.5, 0.2423], ["Cu", "1a", 0, 0, 0], ["Au", "1b", 0.5, 0.5, 0], ["Au", "2g", 0, 0.5, 0.6334], ["Ge", "1c", 0.5, 0.5, 0.5], ["Ge", "1d", 0, 0, 0.5], ["Ge", "2g", 0, 0.5, 0.8739]], "relaxed_in": "r²SCAN", "before_relaxation": {"source": "a calculated one from the Alexandria database", "space_group": "P-4m2", "cell": {"a": 4.426, "c": 10.704}, "sites": [["La", "2g", 0, 0.5, 0.2397], ["Cu", "1a", 0, 0, 0], ["Au", "1b", 0.5, 0.5, 0], ["Au", "2g", 0, 0.5, 0.6368], ["Ge", "1c", 0.5, 0.5, 0.5], ["Ge", "1d", 0, 0, 0.5], ["Ge", "2g", 0, 0.5, 0.8738]]}}, "values": {"formation_energy_eV_per_atom": -0.616, "energy_above_hull_meV_per_atom": 17, "cohesive_energy_eV_per_atom": 4.37, "band_gap_eV": 0.0, "states_at_fermi_level_per_eV_per_atom": 0.33, "unenhanced_sommerfeld_coefficient_mJ_per_K2_per_mol_of_atoms": 0.78, "density_g_per_cm3": 9.93, "volume_Å3_per_atom": 20.44, "magnetic_order": "none", "formation_energy_with_spin_orbit_eV_per_atom": -0.636, "band_gap_with_spin_orbit_eV": 0.0, "states_at_fermi_level_with_spin_orbit_per_eV_per_atom": 0.33, "dimensions_of_bonding": 3, "is_polar": false, "nearest_neighbours_Å": {"Au–Ge": 2.53, "Cu–Ge": 2.57, "La–Ge": 3.35}, "neighbours": {"La": "8 Ge (4 at 3.35 and 4 at 3.49 Å), 2 Cu at 3.37 Å and 6 Au (2 at 3.37 and 4 at 3.38 Å) [1 more Ge at 3.87 Å]", "Cu": "4 Ge at 2.57 Å, 4 Au at 3.12 Å and 4 La at 3.37 Å", "Au1": "4 Ge at 2.57 Å, 4 Cu at 3.12 Å and 4 La at 3.37 Å", "Au2": "5 Ge (1 at 2.53 and 4 at 2.61 Å) and 4 La at 3.38 Å", "Ge1 and Ge2": "4 Au at 2.61 Å, 4 Ge at 3.12 Å and 4 La at 3.49 Å [distorted cuboctahedron]", "Ge3": "3 Au (1 at 2.53 and 2 at 2.57 Å), 2 Cu at 2.57 Å and 4 La at 3.35 Å [1 more La at 3.87 Å]"}, "lowest_mixture_of_other_formulas": [{"formula": "LaAu2Ge2", "space_group": "I4/mmm", "share_of_atoms": 0.75, "formation_energy_eV_per_atom": -0.643, "structure_is_by_analogy": true}, {"formula": "LaCu2Ge2", "space_group": "I4/mmm", "share_of_atoms": 0.25, "formation_energy_eV_per_atom": -0.601, "structure_is_from": "the Materials Project"}], "energy_above_that_mixture_meV_per_atom": 17}, "notes_on_the_results": {"notes": ["No lower state came from starting with parallel or opposed spins."]}, "run_times": {"relaxation_and_ground_state": ["The learned potential PET-MAD, first guess at the structure, which DFT may not use (10 atoms): 10 s on 4 vCPUs (Intel Xeon).", "Our DFT code, r²SCAN single point, 8 runs (10 atoms): from 15 s (192 k-points, light settings) to 40 s (192 k-points, spin-polarised, light settings) on 4 vCPUs, summing to 3.5 min.", "Our DFT code, r²SCAN single point, 4 runs (20 atoms, spin-polarised, light settings): from 18 s (98 k-points) to 37 s (96 k-points) on 16 vCPUs (AMD EPYC), summing to 99 s.", "Our DFT code, r²SCAN relaxation, 2 runs (10 atoms): 14 s (196 k-points, 6 steps) and 23 s (432 k-points, 5 steps) on 16 vCPUs (AMD EPYC).", "Our DFT code, r²SCAN single point with band energies (10 atoms, 256 k-points, bands at 121 k-points): 16 s on 16 vCPUs (AMD EPYC).", "Our DFT code, r²SCAN single point with density of states (10 atoms, 147 k-points, 1,176-point k-mesh for the density of states): 16 s on 16 vCPUs (AMD EPYC).", "Our DFT code, r²SCAN+SOC single point with density of states (10 atoms, 147 k-points, 1,176-point k-mesh for the density of states): 44 s on 16 vCPUs (AMD EPYC).", "Together these used 71 vCPU-minutes."]}}